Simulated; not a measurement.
{"material": "amorphous SiO₂/largely crystalline HfO₂ with an oxide layer of 50% La and 50% Li", "family": "dipole layers between amorphous silica and largely crystalline hafnia", "design": {"dopant": "La", "codopant": "Li", "share": 50}, "added_cations_1e14_per_cm2": {"La": 3.63, "Li": 3.63}, "method": "Learned potentials made this structure. NEP89 quenched the two films, and PET-MAD relaxed them, and then, with every mass set to 25 u, melted the middle of the stack at 5000 K, held it at 3200 K for 4.5 ps, cooled it to 1400 K in 9 ps and then to 100 K, and relaxed it. r²SCAN at 500 eV (PAW, Γ point, dipole correction) then relaxed it for up to 12 steps, towards 0.12 eV/Å. Atoms tagged 0 stayed where the potentials put them, and those tagged 2 moved as one body. The undoped stacks' and crystalline oxides' values were calculated beforehand in the DFT code, with the same PAW files. A threshold shift is the vacuum step of a blank, which is the same stack with a layer of HfO₂, less this stack's.", "check_against_measurements": "This method missed its check: for six elements, differences between mean shifts were 0.32 V off, where 0.25 was allowed and predicting no change gives 0.44. That supports a large change's direction, and not its size. The other quantities are unchecked. No measured shift was compared for Li.", "limits": "There is no silicon channel, gate metal or fixed charge, and the layer was put at the interface by hand. The potentials have no explicit long-range electrostatics. PET-MAD's energies favour large dipoles more than r²SCAN's do, so it probably exaggerates differences between layers. The slab's free faces can set its gap. The melt's height is fixed by an assumed volume for each oxide, which the added thickness mostly repeats.", "note": "This is one small glass. Its step scatters from glass to glass by 0.6 to 1.2 V, depending on the layer, so only the mean of many is a prediction. A state's shares are as the DFT code divides it among the atoms, and another division would give other shares.", "zero_of_the_shifts": "The blank only adds HfO₂ to HfO₂, which should shift nothing, yet its vacuum step lies 0.26 ± 0.05 V from that of the stack with no layer, for an unknown cause. So the zero of these shifts is unsure by about that much, and those from the blank were mostly more negative than the measured ones.", "threshold_shift_of_all_cells_V": {"mean": -0.989, "standard_error": 0.079, "cells": 128, "mean_from_the_stack_with_no_layer": -0.724}, "r2SCAN": {"vacuum_step_hafnia_less_silica_eV": -0.571, "slab_gap_eV": 4.066, "highest_filled_state_shares": {"O": 0.95, "Si": 0.01, "Hf": 0.04, "Li": 0.0, "La": 0.0}, "lowest_empty_state_shares": {"O": 0.5, "Si": 0.02, "Hf": 0.2, "Li": 0.02, "La": 0.25}, "threshold_shift_V": -0.705, "largest_force_left_eV_per_angstrom": 0.063, "dopants": {"La": {"effective_coordination_number": 5.58, "oxygen_bond_angstrom": 2.455, "share_of_its_oxygens_on_Si": 0.63, "share_of_its_oxygens_on_Hf": 0.58}, "Li": {"effective_coordination_number": 3.22, "oxygen_bond_angstrom": 1.936, "share_of_its_oxygens_on_Si": 0.92, "share_of_its_oxygens_on_Hf": 0.38}}, "Si_O_Si_bridges": 40, "oxygens_on_one_Si": 16, "O_O_bonds": 0}, "structure_from_the_learned_potentials": {"cell_angstrom": [10.5, 10.5, 28.0], "elements": "O O O O O O Si O Si Si Si O O O O O Si Si Si O O O O O O Si Si Si O O O Si O O O O Si O O O O Si O O O O Si Si O O Si Si O O Si O O O O O Si Si Si Si O O O Si O O O Si O O Hf O O Hf Hf Hf O O O Hf O O O O Hf O O O Hf O O Hf O O O O Hf O Hf O O Hf O O O O O O Hf Hf Hf O Hf Hf O O O Hf Hf O Hf O O O Hf O Hf O O O O O O O O Hf Hf O O Hf O Li O Li O O O O Li La O O La La Li La", "tags": "0100011001001011101011011001110111101000011011110111000011000001101010102222111211211221221221212221112212222111221111111222111212112121212222111111111111111111", "positions_angstrom": [[2.609, 7.785, 8.049], [6.317, 7.941, 11.505], [5.663, 5.964, 8.266], [4.306, 8.141, 6.101], [8.296, 1.01, 5.938], [9.458, 1.0, 13.323], [9.578, 10.383, 12.156], [8.242, 5.737, 7.261], [5.286, 4.387, 8.2], [1.878, 5.78, 10.785], [10.488, 8.053, 6.215], [6.395, 3.799, 7.191], [2.976, 3.826, 13.987], [2.153, 3.563, 5.481], [5.236, 3.872, 9.74], [1.253, 9.707, 9.255], [2.216, 0.538, 14.903], [8.825, 5.439, 5.775], [1.28, 8.141, 8.876], [3.838, 4.085, 7.538], [4.474, 1.383, 9.6], [3.526, 2.813, 11.584], [0.274, 1.742, 5.771], [6.647, 5.369, 11.689], [5.588, 10.083, 12.901], [6.728, 1.001, 6.268], [0.624, 3.317, 6.015], [1.982, 6.888, 16.148], [7.73, 6.795, 9.589], [9.995, 0.481, 10.679], [6.477, 1.127, 7.896], [5.551, 0.353, 8.988], [2.364, 1.312, 13.487], [6.344, 10.202, 10.208], [10.134, 3.573, 10.01], [6.797, 8.0, 7.285], [0.964, 3.413, 9.091], [1.538, 8.068, 5.697], [9.853, 0.628, 7.965], [2.889, 5.972, 6.026], [6.051, 10.086, 5.844], [4.828, 2.534, 10.686], [1.345, 1.833, 9.239], [4.785, 4.361, 5.121], [5.737, 1.974, 18.073], [0.961, 2.961, 12.325], [2.52, 2.801, 12.865], [0.335, 0.542, 9.291], [9.567, 6.902, 5.477], [1.968, 4.559, 9.659], [6.48, 9.544, 11.676], [7.368, 6.741, 11.19], [9.976, 4.324, 5.445], [4.895, 9.647, 8.165], [7.15, 6.618, 8.078], [6.222, 2.207, 5.284], [3.23, 5.982, 11.524], [1.207, 7.188, 10.177], [7.487, 4.775, 5.012], [0.604, 3.731, 7.569], [3.409, 4.463, 6.004], [5.507, 8.925, 6.847], [6.265, 3.812, 5.57], [10.367, 3.9, 11.588], [8.862, 3.699, 12.117], [0.049, 7.833, 7.867], [8.647, 6.737, 12.159], [2.859, 7.511, 6.466], [7.993, 9.949, 12.076], [9.984, 9.557, 5.866], [10.391, 9.102, 12.676], [9.77, 0.587, 6.358], [8.884, 3.706, 20.974], [1.891, 8.957, 20.981], [7.134, 10.371, 21.459], [3.634, 1.311, 22.988], [0.071, 4.928, 19.38], [3.84, 0.968, 17.753], [1.88, 4.248, 18.707], [5.386, 2.458, 22.562], [9.734, 4.106, 14.536], [3.447, 6.931, 15.545], [3.639, 9.002, 22.939], [0.06, 0.943, 17.635], [5.28, 9.866, 17.296], [1.887, 6.235, 21.171], [7.137, 6.562, 22.984], [3.588, 7.747, 18.7], [7.136, 5.121, 21.458], [1.886, 3.708, 20.977], [8.615, 4.724, 17.159], [5.389, 3.704, 20.975], [3.635, 10.37, 21.463], [6.07, 7.21, 15.446], [8.886, 8.955, 20.978], [7.259, 6.404, 16.804], [0.137, 6.562, 22.986], [5.384, 0.984, 21.174], [7.136, 1.312, 22.984], [1.946, 0.194, 17.818], [10.051, 5.42, 15.928], [9.152, 7.322, 17.089], [8.885, 2.459, 22.559], [3.637, 3.753, 22.933], [3.804, 10.244, 19.398], [1.888, 7.706, 22.564], [1.886, 0.985, 21.173], [0.135, 1.313, 22.986], [3.638, 6.56, 22.984], [0.739, 0.91, 15.592], [0.808, 6.768, 14.985], [3.671, 5.005, 19.356], [0.136, 10.372, 21.462], [3.636, 5.121, 21.458], [9.058, 8.576, 18.75], [8.618, 1.913, 18.041], [5.282, 3.895, 18.713], [1.89, 8.829, 18.85], [7.141, 4.542, 19.34], [9.078, 9.999, 17.114], [0.484, 2.858, 18.058], [5.387, 7.707, 22.56], [1.886, 2.458, 22.562], [0.135, 9.003, 22.937], [7.164, 0.592, 17.466], [6.945, 7.526, 18.458], [6.159, 2.307, 11.526], [8.886, 0.982, 21.171], [5.301, 8.656, 18.939], [5.384, 8.956, 20.975], [8.137, 5.072, 13.447], [7.173, 10.018, 19.238], [5.387, 6.233, 21.169], [3.326, 2.883, 18.091], [7.133, 9.004, 22.934], [1.512, 8.218, 16.915], [7.136, 3.755, 22.936], [6.859, 0.508, 15.51], [0.133, 3.754, 22.933], [0.136, 5.122, 21.459], [8.887, 7.707, 22.563], [8.887, 6.234, 21.172], [10.464, 10.273, 19.301], [8.986, 3.736, 18.844], [5.676, 4.951, 17.073], [10.488, 2.321, 14.103], [1.59, 5.459, 16.987], [7.312, 3.685, 10.926], [2.248, 9.46, 14.627], [8.51, 6.328, 14.969], [6.675, 4.001, 14.182], [0.255, 7.752, 19.218], [4.859, 5.515, 11.03], [7.146, 1.593, 13.568], [3.584, 0.88, 15.742], [0.543, 5.39, 11.722], [4.772, 9.097, 14.99], [4.65, 5.054, 14.898], [10.376, 7.373, 11.857], [10.327, 8.931, 15.049]]}, "structure_after_r2SCAN": {"cell_angstrom": [10.5, 10.5, 28.0], "elements": "O O O O O O Si O Si Si Si O O O O O Si Si Si O O O O O O Si Si Si O O O Si O O O O Si O O O O Si O O O O Si Si O O Si Si O O Si O O O O O Si Si Si Si O O O Si O O O Si O O Hf O O Hf Hf Hf O O O Hf O O O O Hf O O O Hf O O Hf O O O O Hf O Hf O O Hf O O O O O O Hf Hf Hf O Hf Hf O O O Hf Hf O Hf O O O Hf O Hf O O O O O O O O Hf Hf O O Hf O Li O Li O O O O Li La O O La La Li La", "tags": "0100011001001011101011011001110111101000011011110111000011000001101010102222111211211221221221212221112212222111221111111222111212112121212222111111111111111111", "positions_angstrom": [[2.609, 7.785, 8.049], [6.393, 8.037, 11.554], [5.663, 5.964, 8.266], [4.306, 8.141, 6.101], [8.296, 1.01, 5.938], [9.594, 1.06, 13.336], [9.669, 10.449, 12.159], [8.242, 5.737, 7.261], [5.286, 4.387, 8.2], [1.881, 5.84, 10.753], [10.488, 8.053, 6.215], [6.395, 3.799, 7.191], [3.114, 4.006, 13.93], [2.153, 3.563, 5.481], [5.278, 3.881, 9.728], [1.28, 9.743, 9.2], [2.398, 0.779, 14.91], [8.825, 5.439, 5.775], [1.281, 8.172, 8.863], [3.838, 4.085, 7.538], [4.484, 1.386, 9.614], [3.54, 2.955, 11.505], [0.274, 1.742, 5.771], [6.665, 5.453, 11.684], [5.694, 10.206, 12.928], [6.728, 1.001, 6.268], [0.624, 3.317, 6.015], [2.152, 7.101, 16.108], [7.729, 6.844, 9.576], [10.078, 0.536, 10.679], [6.477, 1.127, 7.896], [5.558, 0.352, 8.992], [2.56, 1.468, 13.456], [6.378, 10.234, 10.206], [10.167, 3.57, 10.035], [6.797, 8.0, 7.285], [0.981, 3.442, 9.091], [1.538, 8.068, 5.697], [9.853, 0.628, 7.965], [2.889, 5.972, 6.026], [6.051, 10.086, 5.844], [4.848, 2.56, 10.671], [1.383, 1.865, 9.204], [4.785, 4.361, 5.121], [5.949, 2.26, 18.048], [1.033, 3.05, 12.354], [2.616, 2.959, 12.843], [0.37, 0.58, 9.269], [9.567, 6.902, 5.477], [1.957, 4.627, 9.618], [6.559, 9.64, 11.698], [7.392, 6.813, 11.183], [9.976, 4.324, 5.445], [4.895, 9.647, 8.165], [7.15, 6.618, 8.078], [6.222, 2.207, 5.284], [3.243, 6.063, 11.461], [1.196, 7.251, 10.178], [7.487, 4.775, 5.012], [0.604, 3.731, 7.569], [3.409, 4.463, 6.004], [5.507, 8.925, 6.847], [6.265, 3.812, 5.57], [10.405, 3.937, 11.603], [8.896, 3.75, 12.146], [0.049, 7.833, 7.867], [8.704, 6.803, 12.11], [2.859, 7.511, 6.466], [8.075, 10.074, 12.051], [9.984, 9.557, 5.866], [10.458, 9.163, 12.685], [9.77, 0.587, 6.358], [9.112, 4.015, 20.96], [2.119, 9.266, 20.966], [7.362, 10.68, 21.445], [3.862, 1.62, 22.974], [0.307, 5.233, 19.369], [4.052, 1.248, 17.725], [2.108, 4.528, 18.707], [5.614, 2.767, 22.548], [9.887, 4.248, 14.487], [3.607, 7.138, 15.464], [3.868, 9.311, 22.925], [0.278, 1.241, 17.634], [5.492, 10.157, 17.277], [2.115, 6.544, 21.157], [7.365, 6.871, 22.969], [3.813, 8.056, 18.698], [7.364, 5.43, 21.444], [2.115, 4.016, 20.962], [8.874, 5.043, 17.179], [5.617, 4.013, 20.961], [3.863, 10.679, 21.448], [6.258, 7.442, 15.468], [9.114, 9.264, 20.963], [7.477, 6.678, 16.814], [0.366, 6.87, 22.971], [5.613, 1.292, 21.159], [7.364, 1.621, 22.97], [2.16, 0.439, 17.768], [10.249, 5.585, 15.831], [9.308, 7.701, 17.001], [9.113, 2.768, 22.545], [3.865, 4.062, 22.919], [4.03, 10.561, 19.385], [2.116, 8.015, 22.549], [2.114, 1.294, 21.158], [0.364, 1.622, 22.972], [3.866, 6.869, 22.97], [0.939, 1.224, 15.58], [0.969, 6.996, 14.954], [3.899, 5.291, 19.338], [0.364, 10.681, 21.448], [3.864, 5.43, 21.443], [9.238, 8.89, 18.727], [8.833, 2.226, 18.015], [5.51, 4.164, 18.726], [2.087, 9.11, 18.828], [7.37, 4.848, 19.325], [9.309, 10.317, 17.115], [0.697, 3.142, 18.087], [5.615, 8.016, 22.545], [2.114, 2.767, 22.547], [0.363, 9.312, 22.923], [7.379, 0.902, 17.458], [7.158, 7.816, 18.466], [6.167, 2.36, 11.532], [9.114, 1.291, 21.157], [5.517, 8.964, 18.931], [5.612, 9.264, 20.96], [8.253, 5.205, 13.443], [7.399, 10.321, 19.221], [5.615, 6.542, 21.155], [3.547, 3.157, 18.089], [7.362, 9.313, 22.92], [1.726, 8.414, 16.918], [7.364, 4.064, 22.921], [7.095, 0.768, 15.511], [0.361, 4.063, 22.918], [0.364, 5.431, 21.444], [9.115, 8.016, 22.548], [9.115, 6.543, 21.157], [10.705, 10.589, 19.3], [9.226, 4.032, 18.847], [5.908, 5.188, 17.07], [10.614, 2.416, 14.116], [1.806, 5.666, 16.927], [7.291, 3.781, 10.96], [2.395, 9.695, 14.684], [8.677, 6.468, 14.945], [6.781, 4.155, 14.179], [0.43, 8.067, 19.186], [4.858, 5.49, 11.058], [7.287, 1.742, 13.534], [3.773, 1.156, 15.718], [0.559, 5.437, 11.698], [4.9, 9.274, 15.02], [4.794, 5.198, 14.963], [10.453, 7.456, 11.888], [10.471, 9.176, 15.095]]}, "run_times": ["melt and quench of 2 cells with the learned potential PET-MAD, 64 runs (160 atoms): 3,018 to 5,734 s each on 4 vCPUs (AMD EPYC, Intel Xeon).", "r²SCAN relaxation, 128 runs (160 atoms): 147 to 932 s each on 16 vCPUs (AMD EPYC, Intel Xeon).", "HSE06 single point, 4 runs (160 atoms): 391 to 880 s each on 16 vCPUs (AMD EPYC, Intel Xeon)."]}